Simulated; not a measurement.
{"formula": "C14H18O12S2Zn", "space_group": "P-1", "property": "surface energy and band edges", "of": {"face": "(0 2 1)", "termination": "H (out of C2HO3), with H (out of 3 H) at 0.23 Å, O at 0.46 Å, 3 H at 1.45 Å, 2 H (out of 3 H) at 1.63 Å, C2O3 (out of C2HO3) at 1.86 Å and C2HO at 2.06 Å beneath it as cut"}, "method": {"name": "r²SCAN+rVV10 on a slab, with HSE06 for the band edges that are marked so", "program": "dft", "known_error": "In our tests on ten faces, ionisation energies were on average 0.4 eV off in HSE06 and 0.8 in r²SCAN, and up to 1.1 and 1.7 too low (MgO), and seven faces' affinities 0.3 and 0.4 eV off on average, and up to 0.9 and 1.2; the surface energy is untested."}, "notes": ["Layers, chains or molecules can stay where the learned potential left them, with forces under the limit, so the outer atoms' moves are unsure.", "The cut isn't flat, but goes round some atoms.", "The cut breaks only hydrogen bonds, 6.0 H···O (1.69 to 2.25 Å) per nm², for the two new faces together.", "The slab is bare and stoichiometric. A learned potential (PET-OMat) chose its cut and starting positions, from which r²SCAN+rVV10 relaxed it, with its middle held. A reconstruction may have been missed.", "The remaining notes are on the crystal's structure and ground state.", "The gap in r²SCAN+rVV10 is typically 20 to 30% too narrow, by our tests."], "caution": "Some of these results are doubtful; see the notes after them.", "structure": {"cell": {"a": 5.356, "b": 6.85, "c": 11.995, "alpha": 90.8, "beta": 95.89, "gamma": 101.68}, "sites": [["Zn", "1a", 0, 0, 0], ["H", "2i", 0.0357, 0.6597, 0.9028], ["H", "2i", 0.0954, 0.0227, 0.676], ["H", "2i", 0.0988, 0.6086, 0.4556], ["H", "2i", 0.1062, 0.7087, 0.2578], ["H", "2i", 0.1036, 0.133, 0.478], ["H", "2i", 0.1682, 0.2636, 0.18], ["H", "2i", 0.3015, 0.3962, 0.8868], ["H", "2i", 0.3098, 0.5836, 0.7393], ["H", "2i", 0.4776, 0.6091, 0.9079], ["C", "2i", 0.2705, 0.1048, 0.6466], ["C", "2i", 0.2751, 0.689, 0.4275], ["C", "2i", 0.2779, 0.7441, 0.3166], ["C", "2i", 0.2745, 0.1629, 0.5368], ["C", "2i", 0.4925, 0.3025, 0.3772], ["C", "2i", 0.4984, 0.7386, 0.5017], ["C", "2i", 0.4958, 0.1514, 0.7191], ["O", "2i", 0.1035, 0.2669, 0.1004], ["O", "2i", 0.2495, 0.8496, 0.0862], ["O", "2i", 0.2882, 0.6069, 0.6561], ["O", "2i", 0.2837, 0.1481, 0.9024], ["O", "2i", 0.2936, 0.2506, 0.314], ["O", "2i", 0.3125, 0.5397, 0.8717], ["S", "2i", 0.4889, 0.0512, 0.8567]], "relaxed_in": "r²SCAN+rVV10", "starting_structure": "a measured one from the Crystallography Open Database", "slab": {"atoms": 282, "thickness_A": 19.2, "surface_cell": {"a": 5.36, "b": 25.04, "gamma": 87.5}}}, "values": {"surface_energy_J_per_m2": 0.23, "ionisation_energy_eV": 5.86, "electron_affinity_eV": 3.19, "ionisation_energy_hse06_eV": 6.55, "electron_affinity_hse06_eV": 2.85, "gap_at_face_eV": 2.68, "tensile_surface_stress_averaged_over_directions_N_per_m": 0.3, "outer_atoms_move_out_from_slab_middle_A": {"H": -0.36}}, "ground_state": {"method": "r²SCAN+rVV10", "program": "dft", "energy_above_hull_meV_per_atom": 162, "magnetic_order": "none"}, "notes_on_the_results": {"notes": ["Relaxing moves H atoms by up to 1.8 Å, so the values are of a face that has rearranged, and may no longer end as it was cut.", "Another cut of this face gives 0.2 J/m².", "The remaining notes are on the crystal's structure and ground state.", "Its volume ends 5% smaller than in the measured structure from which it began. The calculation leaves out thermal and zero-point expansion."]}, "run_times": {"this_property": ["The learned potential PET-OMat, first guess at the structure, which DFT may not use (47 atoms): 25 s on 4 vCPUs (Intel Xeon).", "The learned potential PET-OMat, screening and relaxations of candidate slabs, 5 runs: from 13 s (at most 128 atoms) to 20 min (at most 200 atoms, 9 faces) on 16 vCPUs, summing to 53 min.", "r²SCAN+rVV10 relaxation in a fixed cell, 8 runs (cell with vacuum): from 25 s (94 atoms, 6 k-points, 8 steps) to 3.0 min (141 atoms, 6 k-points, 12 steps) on 16 vCPUs, summing to 15 min.", "r²SCAN+rVV10 single point, 15 runs: from 8 s (47 atoms, 30 k-points) to 95 s (282 atoms, 4 k-points, cell with vacuum) on 16 vCPUs, summing to 8.4 min.", "r²SCAN+rVV10 single point with band energies, 6 runs: from 7 s (47 atoms, 18 k-points, bands at 1 k-point) to 6.8 min (282 atoms, 4 k-points, bands at 14 k-points, cell with vacuum) on 16 vCPUs, summing to 12 min.", "HSE06 single point with band energies (47 atoms, 30 k-points, bands at 3 k-points): 24 s on 32 vCPUs (Intel Xeon).", "HSE06 single point, 4 runs (cell with vacuum): from 45 s (141 atoms, 2 k-points) to 4.8 min (188 atoms, 3 k-points) on 16 vCPUs, summing to 12 min.", "Together these used 27 vCPU-hours.", "These runs were for 4 cuts of its faces together."]}}